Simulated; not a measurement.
{"formula": "SrSnN", "space_group": "P4/nmm", "property": "Bader charges", "method": {"name": "r²SCAN, with Bader's analysis of the density", "program": "our DFT code", "known_error": "In our tests on over 100 crystals, our DFT code's and VASP's mean charges of an element differed by 0.01 e in the median, and by about 0.3 e at most, in perchlorates, where our DFT code's match a calculation with all the electrons."}, "notes": ["A Bader charge is not an oxidation state: in a salt it's usually smaller, and in an alloy it also counts how the atoms share the space.", "Our own script averages the atoms' charges, and gives any maximum of the density on a bond between two like atoms of a non-metal or metalloid to those atoms.", "Electrons between the atoms, as in an electride, count as an atom's unless the density has a maximum there.", "The values leave out spin–orbit coupling."], "values": {"mean_charges_e": {"Sr": 1.47, "Sn": 0.26, "N": -1.73}, "mean_basin_volumes_Å3": {"Sr": 18.4, "Sn": 25.1, "N": 20.1}}, "structure": {"origin_choice": 2, "cell": {"a": 4.007, "c": 7.908}, "sites": [["Sr", "2c", 0.25, 0.25, 0.1494], ["Sn", "2c", 0.25, 0.25, 0.574], ["N", "2c", 0.25, 0.25, 0.8334]], "relaxed_in": "r²SCAN", "starting_structure": "a calculated one from the Alexandria database"}, "ground_state": {"method": "r²SCAN", "program": "our DFT code", "energy_above_hull_meV_per_atom": 53, "magnetic_order": "none"}, "run_times": {"this_property": ["Our DFT code, r²SCAN single point with Bader charges (6 atoms, 720 k-points): 12 s on 4 vCPUs (AMD EPYC)."]}}